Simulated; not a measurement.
{"formula": "Na3Co2SbO6", "space_group": "C2/m", "property": "magnetocrystalline anisotropy and orbital moments", "method": {"name": "r²SCAN with spin–orbit coupling, by second variation with a local stand-in for r²SCAN's exchange–correlation kernel in the spins' response", "program": "dft", "known_error": "On insulators with first-row d³ or high-spin d⁵ ions in our tests, it missed the measured anisotropy by up to 0.35 meV per magnetic atom."}, "notes": ["These values belong to the calculated collinear order, which may well not be the real one, and another order would have others.", "The finest k-mesh has 2,304 points, with 82 empty bands and a smearing of 0.1 eV.", "An element's sites are numbered as they come in the structure.", "The remaining notes are on the crystal's structure and ground state.", "In our tests on oxides, the gap in r²SCAN with a U missed measured ones by 0.5 eV on average, and was about as often too wide as too narrow.", "r²SCAN+U can choose the wrong magnetic order, or give one to a crystal that really has none."], "caution": "Some of these results are doubtful; see the notes after them.", "values": {"anisotropy_constant_MJ_per_m3": null}, "structure": {"cell": {"a": 5.376, "b": 9.295, "c": 5.617, "beta": 108.65}, "sites": [["Na", "2a", 0, 0, 0], ["Na", "4g", 0, 0.3261, 0], ["Co", "4h", 0, 0.1662, 0.5], ["Sb", "2d", 0, 0.5, 0.5], ["O", "4i", 0.2546, 0, 0.7052], ["O", "8j", 0.2259, 0.3426, 0.7061]], "relaxed_in": "r²SCAN+U (U = 2.3 eV on Co)", "starting_structure": "a calculated one from the Materials Project"}, "ground_state": {"method": "r²SCAN+U", "program": "dft", "energy_above_hull_meV_per_atom": 0, "magnetic_order": "ferromagnetic", "kind_of_order_is_decided_in_this_method": false}, "notes_on_the_results": {"notes": ["None of the figures below is given as a value, since r²SCAN loses the gap that the crystal has in its ground state.", "Spin–orbit coupling is added to the collinear state by second variation. In r²SCAN the spin moments within atomic spheres are Co 2.60, O1 0.11, O2 0.10 μB. This calculation leaves out the U, so its moments and gap differ from the ground state's. The net spin moment gives μ₀M = 0.53 T.", "The easiest direction comes out as [0.57 0 1]. Spins along b cost 1.99 meV per magnetic atom more, and along [1 0 −0.27], the hardest, 2.24. The barrier between the first two is K = 4.80 MJ/m³, to within about 0.86 from the k-points and their smearing.", "Orbital moments within atomic spheres, in second variation, with the spins along [0.57 0 1] and then along b, and positive where parallel to the atom's spin: Co 0.232 and 0.096 μB.", "The remaining notes are on the crystal's structure and ground state.", "The magnetic order is undecided, since the lowest states are too close to rank with confidence.", "The gap depends on the order: in r²SCAN+U and on the same k-points, another state, with opposed spins and no net moment, has a gap that is 0.05 eV wider."]}, "run_times": {"this_property": ["r²SCAN single point with force-theorem magnetic anisotropy (12 atoms, 84 k-points, spin-polarised): 67 s on 4 vCPUs (Intel Xeon).", "r²SCAN single point with force-theorem magnetic anisotropy, 2 runs (12 atoms, 288 k-points, spin-polarised): 48 s and 2.2 min (2,304-point k-mesh for the non-self-consistent bands) on 16 vCPUs (AMD EPYC).", "pymatgen, Ewald sums of magnetic dipoles: 1 s on 4 vCPUs (AMD EPYC).", "Together these used 53 vCPU-minutes."]}}